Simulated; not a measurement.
{"material": "Hf₅Ge₃ on InGaP₂(110)", "family": "metallic compounds on III–V and II–VI semiconductors", "design": {"semiconductor": "InGaP2", "face": "(110)", "contact": "Hf5Ge3"}, "name": "Hf₅Ge₃ on InGaP₂(110)", "semiconductor": "InGaP2", "semiconductor_face": "(110)", "contact": "Hf5Ge3", "contact_structure": "Mn₅Si₃ type", "contact_space_group": "P6_3/mcm", "spin": "none, so any magnetic order is left out", "terminating_element": null, "segregated_element": null, "method": "Periodic cells of alternating semiconductor and contact, each with two interfaces and its own orientation of the contact, which takes the strain. The learned potential PET-MAD chose each cell's endings and arrangement. Our DFT code then relaxed all but the semiconductor's middle in r²SCAN (PAW, 480 eV). A barrier joins r²SCAN's Fermi level to the bulk's HSE06 band edges through the electrostatic potential in that middle, with spin–orbit coupling in the valence edge. It and the interface energy are means of the cell's two interfaces. The interface energy is against the bulk semiconductor and the strained contact, whose strain energy is the learned potential's, at the chemical potentials given, which are in the middle of any range that is left free, and against the pure element for any added atoms. That with no reservoir has each cell at the potentials that favour it least, of those that the two crystals allow with the difference between the two mixed elements held as given. A relaxation has settled once its forces are under 0.12 eV/Å and the next step promises under 0.03 eV, or once they are under 0.35 eV/Å and two steps have gained under 0.03 eV.", "check_against_measurements": {"summary": "This method failed its comparison with measurements on such contacts. Against 47 published barriers of cleanly laid contacts on III–V crystals, nearly all pure metals and two on an antimony-covered face, it was 0.30 eV off (root mean square), and 0.19 eV too low on average. The difference between two contacts on one crystal was 0.22 eV off, which is worse than the 0.17 eV of predicting none, though the difference between two semiconductors under one metal did beat that. These compounds, the ordered alloys and interface energies are unchecked. So these values are this method's, and aren't known to be a real contact's.", "properties": {}}, "notes": ["every interface is clean and at 0 K; the search lets the outer 3 to 4 Å of each crystal mix, which for a reactive metal can take up most or all of the contact, as that may be only 11 Å thick", "the search is short and can miss the lowest arrangement, and the barriers have no image lowering or band bending", "the k-mesh is shifted to leave out the zone's centre, so states at a band's very edge aren't sampled; a negative barrier means that the Fermi level lies in the band, and its size is rough", "VASP supplied the band edges' small steps from the k-mesh to the true extrema, and the spin–orbit shift", "the two mixed elements' chemical potentials differ as the energies of formation of InP and GaP do, or as nearly as the contact allows", "InGaP₂ is an ordered crystal, which stands for the alloy with equal parts"], "caution": "Some of these results are doubtful; see the notes after them.", "electron_barrier_eV": 0.85, "hole_barrier_eV": 0.89, "hse06_band_gap_eV": 1.73, "interface_energy_J_per_m2": 0.1, "interface_energy_with_no_reservoir_J_per_m2": 0.79, "values_are": "means over the cells", "cells_without_a_result": 0, "barrier_standard_error_eV": 0.15, "barrier_standard_error_is": "from the difference between a cell's two interfaces", "chemical_potentials_against_the_elements_eV": {"In": -0.35, "Ga": -0.64, "P": -0.35, "Hf": -0.59, "Ge": -0.98}, "cells": [{"contact_face": "(10-10)", "contact_strains_percent": [3.3, 0.6], "area_angstrom2": 45.7, "formula": "Ga12Ge16Hf31In10P26", "electron_barrier_eV": 0.85, "hole_barrier_eV": 0.89, "interface_energy_J_per_m2": 0.1, "rough_electron_barriers_at_the_semiconductors_upper_and_lower_faces_from_the_field_in_its_middle_eV": [0.7, 0.99], "depth_of_the_deepest_atom_whose_bonding_differs_from_the_bulks_angstrom": 3.7, "k_mesh": [6, 4, 1], "largest_force_eV_per_angstrom": 0.097, "relaxation_settled": true, "thickest_mixed_layer_angstrom": 1.8, "contact_atoms": 47, "contact_atoms_over_3.6_angstrom_from_the_semiconductors": 34, "structure_from_the_learned_potential": {"lattice_angstrom": [[0.0, 5.714, 0.0], [-8.004, 0.0, 0.0], [-3.76, 0.051, 42.885]], "species": ["Hf", "Hf", "Ge", "Ge", "Ge", "Ge", "Hf", "Hf", "Hf", "Hf", "P", "P", "Hf", "P", "P", "Ga", "Ga", "In", "In", "P", "P", "Ga", "P", "Ga", "P", "P", "In", "P", "In", "Ga", "P", "Ga", "P", "P", "In", "P", "In", "Ga", "P", "Ga", "P", "P", "In", "P", "In", "Ga", "P", "Ga", "P", "P", "In", "P", "In", "Ga", "Hf", "Ga", "P", "P", "Hf", "P", "P", "Hf", "Hf", "Hf", "Hf", "Ge", "Ge", "Ge", "Ge", "Hf", "Hf", "Hf", "Hf", "Ge", "Hf", "Ge", "Hf", "Hf", "Hf", "Hf", "Hf", "Ge", "Ge", "Ge", "Ge", "Hf", "Hf", "Hf", "Hf", "Ge", "Hf", "Ge", "Hf", "Hf", "Hf"], "cartesian_positions_angstrom": [[-2.957, 5.525, -15.686], [-2.948, 2.674, -15.685], [-5.384, 4.093, -15.317], [-0.53, 1.216, -15.329], [-4.559, 1.246, -13.857], [-1.349, 4.101, -13.844], [-6.984, 2.652, -13.496], [-6.95, 5.495, -13.461], [-3.92, 4.141, -12.78], [-1.955, 1.27, -12.782], [-6.115, 3.981, -11.446], [-7.816, 1.243, -11.462], [-5.182, 1.473, -11.141], [-2.812, 5.501, -10.873], [-2.888, 2.668, -10.792], [-7.086, 5.443, -9.814], [-4.433, 5.586, -9.212], [-5.973, 2.494, -8.276], [-1.979, 2.86, -8.26], [-7.899, 4.297, -7.982], [-4.076, 4.096, -7.609], [-4.002, 0.0, -6.003], [-6.003, 1.308, -6.003], [0.0, 0.0, -6.003], [-2.001, 1.308, -6.003], [-4.002, 4.406, -4.002], [-6.003, 2.857, -4.002], [0.0, 4.406, -4.002], [-2.001, 2.857, -4.002], [-4.002, 0.0, -2.001], [-6.003, 1.308, -2.001], [0.0, 0.0, -2.001], [-2.001, 1.308, -2.001], [-4.002, 4.406, 0.0], [-6.003, 2.857, 0.0], [0.0, 4.406, 0.0], [-2.001, 2.857, 0.0], [-4.002, 0.0, 2.001], [-6.003, 1.308, 2.001], [0.0, 0.0, 2.001], [-2.001, 1.308, 2.001], [-4.002, 4.406, 4.002], [-6.003, 2.857, 4.002], [0.0, 4.406, 4.002], [-2.001, 2.857, 4.002], [-4.002, 0.0, 6.003], [-6.003, 1.308, 6.003], [0.0, 0.0, 6.003], [-2.001, 1.308, 6.003], [-4.018, 4.36, 7.915], [-1.9, 2.922, 8.073], [-7.803, 4.551, 8.313], [-5.898, 2.576, 8.226], [-1.108, 0.809, 9.466], [-5.448, -0.131, 9.719], [-4.847, 2.065, 11.038], [-2.971, 5.72, 10.921], [-2.585, 2.809, 10.985], [-0.58, 4.346, 11.188], [-6.022, 4.079, 11.544], [-7.587, 1.146, 11.388], [-3.739, 4.18, 12.9], [-1.717, 1.308, 12.929], [-6.768, 2.688, 13.51], [-6.715, 5.569, 13.549], [-4.332, 1.286, 13.925], [-1.13, 4.15, 13.919], [-5.169, 4.112, 15.403], [-8.295, 1.272, 15.404], [-2.724, 2.72, 15.755], [-2.737, 5.577, 15.764], [-5.746, 1.282, 16.387], [-7.719, 4.144, 16.37], [-3.605, 1.295, 18.055], [-0.771, 1.291, 18.062], [-1.846, 4.148, 18.054], [-4.68, 4.15, 18.058], [-5.722, 1.297, 19.78], [-7.734, 4.151, 19.782], [-2.723, 5.579, 20.345], [-2.724, 2.723, 20.348], [-8.287, 1.294, 20.728], [-5.162, 4.153, 20.726], [-4.283, 1.294, 22.232], [-1.161, 4.155, 22.236], [-6.726, 2.724, 22.61], [-6.724, 5.58, 22.615], [-1.716, 1.297, 23.184], [-3.732, 4.15, 23.179], [-7.601, 1.298, 24.909], [-4.77, 1.287, 24.9], [-5.843, 4.148, 24.903], [-0.669, 4.158, 24.903], [-1.74, 1.304, 26.577], [-3.7, 4.142, 26.566]]}, "structure_relaxed_in_r2scan": {"lattice_angstrom": [[0.0, 5.714, 0.0], [-8.004, 0.0, 0.0], [-3.79, 0.076, 42.904]], "species": ["Hf", "Hf", "Ge", "Ge", "Ge", "Ge", "Hf", "Hf", "Hf", "Hf", "P", "P", "Hf", "P", "P", "Ga", "Ga", "In", "In", "P", "P", "Ga", "P", "Ga", "P", "P", "In", "P", "In", "Ga", "P", "Ga", "P", "P", "In", "P", "In", "Ga", "P", "Ga", "P", "P", "In", "P", "In", "Ga", "P", "Ga", "P", "P", "In", "P", "In", "Ga", "Hf", "Ga", "P", "P", "Hf", "P", "P", "Hf", "Hf", "Hf", "Hf", "Ge", "Ge", "Ge", "Ge", "Hf", "Hf", "Hf", "Hf", "Ge", "Hf", "Ge", "Hf", "Hf", "Hf", "Hf", "Hf", "Ge", "Ge", "Ge", "Ge", "Hf", "Hf", "Hf", "Hf", "Ge", "Hf", "Ge", "Hf", "Hf", "Hf"], "cartesian_positions_angstrom": [[-2.952, 5.514, -15.73], [-2.932, 2.657, -15.731], [-5.349, 4.044, -15.291], [-0.534, 1.204, -15.379], [-4.546, 1.242, -13.885], [-1.357, 4.091, -13.891], [-7.01, 2.629, -13.52], [-6.964, 5.464, -13.52], [-3.892, 4.086, -12.737], [-1.942, 1.22, -12.824], [-6.108, 4.02, -11.474], [-7.807, 1.222, -11.52], [-5.219, 1.488, -11.127], [-2.844, 5.52, -10.846], [-2.853, 2.594, -10.804], [-7.104, 5.431, -9.819], [-4.475, 5.636, -9.18], [-5.984, 2.503, -8.289], [-1.992, 2.85, -8.249], [-7.914, 4.305, -7.976], [-4.087, 4.103, -7.613], [-4.002, 0.0, -6.003], [-6.003, 1.308, -6.003], [0.0, 0.0, -6.003], [-2.001, 1.308, -6.003], [-4.002, 4.406, -4.002], [-6.003, 2.857, -4.002], [0.0, 4.406, -4.002], [-2.001, 2.857, -4.002], [-4.002, 0.0, -2.001], [-6.003, 1.308, -2.001], [0.0, 0.0, -2.001], [-2.001, 1.308, -2.001], [-4.002, 4.406, 0.0], [-6.003, 2.857, 0.0], [0.0, 4.406, 0.0], [-2.001, 2.857, 0.0], [-4.002, 0.0, 2.001], [-6.003, 1.308, 2.001], [0.0, 0.0, 2.001], [-2.001, 1.308, 2.001], [-4.002, 4.406, 4.002], [-6.003, 2.857, 4.002], [0.0, 4.406, 4.002], [-2.001, 2.857, 4.002], [-4.002, 0.0, 6.003], [-6.003, 1.308, 6.003], [0.0, 0.0, 6.003], [-2.001, 1.308, 6.003], [-3.951, 4.335, 7.933], [-1.864, 2.806, 8.186], [-7.794, 4.637, 8.322], [-5.89, 2.67, 8.167], [0.037, 1.176, 9.144], [-5.303, -0.11, 9.759], [-4.864, 2.07, 11.194], [-2.886, 5.784, 10.847], [-2.589, 2.744, 10.97], [-0.669, 4.439, 11.096], [-6.078, 4.128, 11.536], [-7.679, 1.184, 11.514], [-3.758, 4.306, 12.823], [-1.761, 1.348, 12.956], [-6.781, 2.72, 13.511], [-6.711, 5.592, 13.549], [-4.35, 1.334, 13.979], [-1.161, 4.188, 13.932], [-5.148, 4.145, 15.388], [-8.321, 1.302, 15.398], [-2.74, 2.754, 15.787], [-2.744, 5.616, 15.808], [-5.778, 1.335, 16.408], [-7.731, 4.173, 16.385], [-3.614, 1.324, 18.074], [-0.785, 1.33, 18.068], [-1.862, 4.177, 18.075], [-4.681, 4.186, 18.07], [-5.743, 1.304, 19.78], [-7.736, 4.165, 19.778], [-2.733, 5.597, 20.36], [-2.727, 2.741, 20.356], [-8.315, 1.307, 20.748], [-5.159, 4.162, 20.743], [-4.305, 1.31, 22.206], [-1.159, 4.165, 22.227], [-6.735, 2.734, 22.614], [-6.732, 5.59, 22.608], [-1.737, 1.306, 23.198], [-3.744, 4.166, 23.181], [-7.607, 1.303, 24.899], [-4.792, 1.315, 24.872], [-5.861, 4.164, 24.898], [-0.683, 4.136, 24.911], [-1.753, 1.275, 26.565], [-3.697, 4.163, 26.56]]}}], "notes_on_the_results": {"notes": ["in cell 1 the two interfaces together are rich in the semiconductor's anions, as the search could choose among a face's endings and add atoms; a real contact with fewer to draw on could have another barrier", "in its cell the two crystals have mixed, so the interface isn't abrupt: the barrier there is that of the mixed layer found, and not of the contact's own crystal and face, and the interface energy includes the heat of that reaction, as far as this thin cell and short search let it go", "the search could add or remove atoms at the chemical potentials given, as if from a reservoir, and the interface energy includes what that gained; had the two crystals been their only source, with pure elements left over or the alloy's proportions shifted, the same cells would give 0.79 J/m², or less if those elements reacted in turn"]}, "run_times": ["structure search with the learned potential PET-MAD (95 atoms): 408 s on 16 vCPUs (Intel Xeon).", "r²SCAN relaxation in our DFT code (95 atoms): 110 s on 16 vCPUs (AMD EPYC).", "r²SCAN single point in our DFT code (95 atoms): 973 s on 16 vCPUs (AMD EPYC)."]}